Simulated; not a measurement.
{"formula": "NaAm3TaO6", "space_group": "R-3c", "property": "magnetic ordering temperature, exchange couplings and magnons", "method": {"name": "r²SCAN fit to collinear orders' energies, with a classical Monte Carlo", "program": "The DFT code and UppASD 6.0.2", "known_error": "Our tests had too few crystals with such spins to give its error."}, "notes": ["These values belong to the calculated collinear order, which may well not be the real one, and another order would have others.", "The couplings are from the energies of collinear orders, with the relaxed crystal held. 20 runs were made, in cells of up to 44 atoms. The k-meshes have 27 to 54 points. The order's distortion, which is averaged out of the structure, is left out of these runs too. It lowers the calculated order, so the model can understate that order's stability and its ordering temperature.", "The Curie–Weiss temperature is much rougher than an ordering temperature, and can have the wrong sign where couplings compete.", "With the same couplings, quantum spins S would have mean-field and Curie–Weiss temperatures (S + 1)/S times as large as these classical ones.", "The remaining notes are on the crystal's structure and ground state.", "Nearly all the compounds of Am from which the hull is built are copies of like elements' compounds, so a missing competing phase is likelier than usual.", "A partly filled 5f shell has several states in r²SCAN, and a calculation can end in one that is up to 0.1 eV per atom above the lowest, with another gap and another ranking of the magnetic orders. In our tests against measurement, r²SCAN bound trivalent americium too weakly, by about 0.8 eV for each Am atom, and tetravalent by 0.4. So it can make americium divalent where it really isn't.", "The ground state's moments on americium are the spins alone, without the orbital moments that spin–orbit coupling brings. In trivalent americium, the usual kind, the orbital moment cancels the spin, so americium may really have no moment.", "r²SCAN puts the filled 5f levels of americium too high and the empty ones too low, so the real gap may be much wider than r²SCAN's, as it was by 1.5 to 2 eV in our tests of three dioxides.", "The ground state's two gaps alone don't show whether spin–orbit coupling has inverted the bands.", "With spin–orbit coupling a gap in r²SCAN is usually too narrow, unless the bands are inverted, so it needn't be nearer the real one than the gap without.", "r²SCAN can choose the wrong magnetic order, or give one to a crystal that really has none."], "caution": "Some of these results are doubtful; see the notes after them.", "values": {"neel_temperature_K": null}, "structure": {"cell": {"a": 9.647, "c": 11.571}, "sites": [["Na", "6a", 0, 0, 0.25], ["Am", "18e", 0.3505, 0, 0.25], ["Ta", "6b", 0, 0, 0], ["O", "36f", 0.0214, 0.1799, 0.3984]], "relaxed_in": "r²SCAN", "starting_structure": "a guess, made by putting other elements into another crystal's structure, with its cell estimated from like compounds, by learned potentials and a fit to DFT's volumes"}, "ground_state": {"method": "r²SCAN", "program": "dft", "energy_above_hull_meV_per_atom": 12, "magnetic_order": "antiferromagnetic"}, "notes_on_the_results": {"notes": ["Because of the f moments of Am, none of the figures below is given as a value.", "They are fitted to E = −Σ J e·e over pairs of unit vectors, so a positive J favours parallel spins. There are 13 couplings, out to 6.9 Å, which take in those of longer bonds. The fit misses the energies by 0.05 meV per spin, where those energies span 20 meV per spin. The spins are Am 7.0 μB, by the orders' net moments. Spin–orbit coupling is left out, and the functional describes the f moments of Am badly, so what follows may be far from the truth.", "The chief couplings in meV, each with the first atom's number of such neighbours and how their spins lie: Am–Am +1.32 (4 at 3.68 Å, 33% opposed), +0.77 (2 at 3.87 Å, 67% opposed), −4.73 (2 at 3.90 Å, opposed), +0.87 (4 at 5.43 Å, 67% opposed), −0.64 (2 at 5.86 Å, 67% opposed), −0.65 (2 at 6.46 Å, opposed), −0.15 (2 at 6.54 Å, 67% opposed), −3.78 (2 at 6.56 Å, opposed), −0.21 (4 at 6.70 Å, 33% opposed), −0.46 (4 at 6.77 Å, parallel), −0.30 (2 at 6.77 Å, parallel), −0.23 (4 at 6.80 Å, 33% opposed), −0.26 (4 at 6.90 Å, 67% opposed).", "All of one atom's couplings add up to: Am +16.2 meV. In such a sum each counts as positive where it favours this order. In the model, parallel spins lie 16 meV per spin above this order, with the structure held.", "Cooled in UppASD, the model ends in a spiral or canted state, 0.09 meV per spin below this order. That gain is 1.1% of the cooled state's energy. In that state the Am–Am pairs at 3.68 Å that are opposed in this order have a mean cosine of +0.50, and the Am–Am pairs at 3.68 Å that are parallel in this order have a mean cosine of +0.50. The gain is under twice what the fit misses its own energies by, so it doesn't show which state is really lower.", "In a classical Monte Carlo (UppASD) the cooled state orders at 38 K, against 63 K in mean field. That state isn't the collinear order that was calculated. The Curie–Weiss temperature is −57 K for these classical spins.", "The remaining notes are on the crystal's structure and ground state.", "In its magnetic order, a distortion strains the crystal by up to 0.2% and shifts atoms by up to 0.01 Å, which is averaged out in the structure that is given."]}, "run_times": {"this_property": ["r²SCAN single point, 18 runs (spin-polarised): from 37 s (22 atoms, 54 k-points) to 4.5 min (44 atoms, 36 k-points) on 16 vCPUs (Intel Xeon), summing to 30 min.", "r²SCAN single point, 2 runs (22 atoms, 54 k-points, spin-polarised): 2.1 to 2.6 min each on 4 vCPUs (Intel Xeon).", "UppASD, classical Heisenberg Monte Carlo temperature scan with the model's ground state (6 spins and 114 couplings per cell, supercells of some thousands of spins): 25 s on 16 vCPUs (AMD EPYC).", "Together these used 8.5 vCPU-hours."]}}